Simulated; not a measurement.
{"formula": "Mn2Sb3O5I3", "space_group": "P-1", "property": "Bader charges", "method": {"name": "r²SCAN+U+rVV10 (U = 1.7 eV on Mn), with Bader's analysis of the density", "program": "our DFT code", "known_error": "In our tests on over 100 crystals, our DFT code's and VASP's mean charges of an element differed by 0.01 e in the median, and by about 0.3 e at most, in perchlorates, where our DFT code's match a calculation with all the electrons."}, "notes": ["Sites are numbered by element in the order of the structure's list, and are given only where an element's atoms differ by 0.05 e or more.", "A Bader charge is not an oxidation state: in a salt it's usually smaller, and in an alloy it also counts how the atoms share the space.", "Our own script averages the atoms' charges, and gives any maximum of the density on a bond between two like atoms of a non-metal or metalloid to those atoms.", "The values leave out spin–orbit coupling.", "The remaining notes are on the crystal's structure and ground state.", "In our tests on oxides of divalent Mn or Ni, the gap in r²SCAN with a U was mostly too narrow, by up to 1.8 eV.", "r²SCAN+U+rVV10 can choose the wrong magnetic order, or give one to a crystal that really has none."], "values": {"mean_charges_e": {"Mn": 1.48, "Sb": 1.82, "O": -1.33, "I": -0.59}, "charges_of_unlike_sites_e": {"Mn1": 1.53, "Mn2": 1.42, "O1": -1.34, "O2": -1.37, "O3": -1.32, "O4": -1.32, "O5": -1.31, "I1": -0.63, "I2": -0.6, "I3": -0.55}, "mean_basin_volumes_Å3": {"Mn": 11.5, "Sb": 22.0, "O": 13.7, "I": 46.3}}, "structure": {"cell": {"a": 6.406, "b": 9.617, "c": 10.262, "alpha": 95.89, "beta": 107.2, "gamma": 92.39}, "sites": [["Mn", "2i", 0.2192, 0.417, 0.5002], ["Mn", "2i", 0.2493, 0.708, 0.7589], ["Sb", "2i", 0.2118, 0.434, 0.166], ["Sb", "2i", 0.2663, 0.7319, 0.4126], ["Sb", "2i", 0.2736, 0.1397, 0.2873], ["O", "2i", 0.0864, 0.3128, 0.2829], ["O", "2i", 0.1511, 0.6291, 0.5378], ["O", "2i", 0.356, 0.5413, 0.3545], ["O", "2i", 0.416, 0.2451, 0.4738], ["O", "2i", 0.4167, 0.2759, 0.1968], ["I", "2i", 0.1926, 0.8044, 0.0317], ["I", "2i", 0.2513, 0.4088, 0.8034], ["I", "2i", 0.2629, 0.9874, 0.6686]], "relaxed_in": "r²SCAN+U+rVV10 (U = 1.7 eV on Mn)", "starting_structure": "a calculated one from the Materials Project"}, "ground_state": {"method": "r²SCAN+U+rVV10", "program": "our DFT code", "energy_above_hull_meV_per_atom": 0, "magnetic_order": "antiferromagnetic"}, "run_times": {"this_property": ["Our DFT code, r²SCAN+U+rVV10 single point with Bader charges (26 atoms, 72 k-points, spin-polarised): 3.4 min on 16 vCPUs (AMD EPYC)."]}}